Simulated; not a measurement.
{"formula": "Au2O3", "space_group": "Fdd2", "property": "point defect", "of": {"defect": "F on O's site", "site": ["O", "8a", 0, 0, 0.0648]}, "method": {"name": "DD-RSH-CAM supercell at one k-point, with the atoms held where r²SCAN left them after a search in PBEsol, and corrected for its size", "program": "VASP 6.6.1, with our DFT code for the band gap and the permittivities, and pydefect 0.10.1 for the correction", "known_error": "Seventeen donors' levels were 0.19 eV from measured ones on average, but the six deeper than 0.1 eV were 0.4 off and the worst 1.7."}, "notes": ["Charges from +1 to −1 were calculated, in a supercell of 80 atoms whose images lie 10.5 Å apart. There, at one mean-value k-point, away from Γ, VASP relaxed twelve defect structures with PBEsol, and then, with r²SCAN, the best at each charge that the defect held. A relaxation stops, often at its first step in the second functional, once it is predicted to gain under 4 meV more in the first or 8 meV in the second, and that gain is counted. One that runs out of steps may have up to 50 meV left. The size correction (after Kumagai and Oba) uses a static permittivity of 6.1 to 11.2 by axis. Of two sites it is on the one that is lowest at a charge of +1, by 0.67 eV in PBEsol. Its other charges were started only there, and on another site its levels may differ.", "Each charge's spin was chosen at a k-point that splits degenerate levels, and in PBEsol unless another came close there, so a higher one may be the true one. Only the nearest neighbours are listed, so longer bonds may be left out.", "The remaining notes are on the crystal's structure and ground state.", "In our tests on compounds of Rh, Ir, Pd, Pt or Au with oxygen or a halogen, the gap in r²SCAN was typically 30 to 50% narrower than HSE06's, which may itself be too wide."], "caution": "Some of these results are doubtful; see the notes after them.", "values": {"host_band_gap_eV": 3.08, "stable_charges": [1, 0, -1], "transition_levels": [{"charges": "+1/0", "above_valence_band_eV": 1.83, "below_conduction_band_eV": 1.25}, {"charges": "0/-1", "above_valence_band_eV": 2.27, "below_conduction_band_eV": 0.81}]}, "structure": {"cell": {"a": 10.539, "b": 12.871, "c": 3.907}, "sites": [["Au", "16b", 0.1168, 0.2045, 0], ["O", "8a", 0, 0, 0.0648], ["O", "16b", 0.0188, 0.3321, 0.1348]], "relaxed_in": "r²SCAN", "starting_structure": "a measured one from the Crystallography Open Database"}, "ground_state": {"method": "r²SCAN", "program": "our DFT code", "energy_above_hull_meV_per_atom": 0, "magnetic_order": "none"}, "notes_on_the_results": {"notes": ["VASP then ran DD-RSH-CAM on three of the defect's structures and on the perfect cell, with the atoms held. Those are the states that were stable in r²SCAN or might become so, and the hybrid hasn't tested any other charge. The valence-band top is the perfect cell's highest level, moved by r²SCAN's step from its k-point to the true top, and the gap of 3.1 eV is DD-RSH-CAM's by our DFT code. These values leave out spin–orbit coupling, which narrows the ground state's gap by 0.02 eV. DD-RSH-CAM's share of exact exchange falls from 100% at short range to 13% at long range, which is the inverse of the crystal's electronic permittivity, and is half way between at 0.3 Å. Where a band edge is made of d levels whose shell isn't full, DD-RSH-CAM's gap can be far too wide: by 1 to 3 eV in the monoxides from MnO to NiO (Liu et al., 2020, J. Phys.: Condens. Matter 32, 015502). In our tests it is 0.7 eV too wide in TiO₂, whose shell is empty, and in LiCoO₂, whose cobalt has no moment, it is 6.5 eV where HSE06 gives 4.2.", "As the Fermi level rises through the gap, the defect's charge goes from +1 to 0, then −1. (+1/0) lies 1.83 eV above the valence-band top and 1.25 eV below the conduction-band bottom. (0/−1) lies 2.27 eV above the valence-band top and 0.81 eV below the conduction-band bottom.", "Counting from the valence-band top, the study from r²SCAN's energies, in HSE06's gap of 2.5 eV, has (+1/0) at 1.52 eV; (0/−1) at 2.05 eV. That puts (+1/0) 0.99 eV and (0/−1) 0.46 eV below HSE06's conduction-band bottom.", "At a charge of +1, it has 2 Au at 2.06 Å, where O had 2 Au at 1.96 Å. At a charge of 0, with one unpaired electron and 53% of the atoms' spin on one Au, it has 2 Au at 2.06 to 2.16 Å, where O had 2 Au at 1.96 Å. At a charge of −1, with two unpaired electrons and 54% of the atoms' spin on two Au, it has 2 Au at 2.17 Å, where O had 2 Au at 1.96 Å, and lies 0.3 Å off the site.", "At a charge of 0, DD-RSH-CAM leaves a force of 1.3 eV/Å, net of any in the perfect cell, on an atom, so that state might gain up to some tenths of an eV by relaxing.", "In r²SCAN another spin lay about as low at a charge of −1. The hybrid wasn't run with that spin, so such a charge may be more stable than it seems here."]}, "run_times": {"this_property": ["Our DFT code, r²SCAN DFPT permittivity and Born charges with their ground state (10 atoms, 160 k-points, further k-points of its own for the field's response): 16 s on 16 vCPUs (AMD EPYC).", "Our DFT code, RPA@r²SCAN dielectric matrix at one q-point with its ground state (10 atoms, 3 k-points, 1,189 empty bands, 150 eV screening cutoff): 13 s on 16 vCPUs (Intel Xeon).", "Our DFT code, DD-RSH-CAM single point (10 atoms, 162 k-points): 59 s on 16 vCPUs (Intel Xeon).", "Our DFT code, DD-RSH-CAM's screened stand-in single point with band energies (10 atoms, 162 k-points, bands at 3 k-points): 99 s on 16 vCPUs (AMD EPYC).", "Our DFT code, r²SCAN single point (10 atoms, 81 k-points): 7 s on 4 vCPUs (AMD EPYC).", "Our DFT code, HSE06 single point with band energies (10 atoms, 162 k-points, bands at 3 k-points): 98 s on 16 vCPUs (AMD EPYC).", "Our DFT code, r²SCAN single point with band energies (10 atoms, 192 k-points, bands at 4 k-points): 13 s on 4 vCPUs (AMD EPYC).", "Our DFT code, r²SCAN DFPT Γ-point phonons, permittivity and Born charges with their ground state (10 atoms, 160 k-points, further k-points of its own for the field's response): 37 s on 16 vCPUs (AMD EPYC).", "pydefect, finite-size charge corrections, 15 runs: 2 to 3 s each on 4 vCPUs (AMD EPYC), summing to 32 s.", "Its runs, timed or not, include those on the perfect crystal, and the semilocal search for the defect's structures."]}}